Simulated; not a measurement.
{"formula": "BaCaAuSb", "space_group": "F-43m", "property": "Bader charges", "method": {"name": "r²SCAN+rVV10, with Bader's analysis of the density", "program": "our DFT code", "known_error": "In our tests on over 100 crystals, our DFT code's and VASP's mean charges of an element differed by 0.01 e in the median, and by about 0.3 e at most, in perchlorates, where our DFT code's match a calculation with all the electrons."}, "notes": ["A Bader charge is not an oxidation state: in a salt it's usually smaller, and in an alloy it also counts how the atoms share the space.", "Our own script averages the atoms' charges, and gives any maximum of the density on a bond between two like atoms of a non-metal or metalloid to those atoms.", "The values leave out spin–orbit coupling.", "The remaining notes are on the crystal's structure and ground state.", "Without spin–orbit coupling, a narrow gap in r²SCAN+rVV10 of a compound of Sb, Te, Hg or Tl can be too wide as well as too narrow."], "values": {"mean_charges_e": {"Ba": 1.24, "Ca": 1.44, "Au": -1.08, "Sb": -1.59}, "mean_basin_volumes_Å3": {"Ba": 26.1, "Ca": 15.9, "Au": 35.5, "Sb": 43.9}}, "structure": {"cell": {"a": 7.86}, "sites": [["Ba", "4a", 0, 0, 0], ["Ca", "4b", 0.5, 0.5, 0.5], ["Au", "4c", 0.25, 0.25, 0.25], ["Sb", "4d", 0.75, 0.75, 0.75]], "relaxed_in": "r²SCAN+rVV10", "starting_structure": "a calculated one from the Alexandria database"}, "ground_state": {"method": "r²SCAN+rVV10", "program": "our DFT code", "energy_above_hull_meV_per_atom": 87, "magnetic_order": "none"}, "run_times": {"this_property": ["Our DFT code, r²SCAN+rVV10 single point with Bader charges (4 atoms, 7×7×7 k-mesh): 8 s on 4 vCPUs (AMD EPYC)."]}}